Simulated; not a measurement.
{"formula": "LiSc2Te3", "space_group": "Immm", "property": "relaxed structure and formation energy", "method": {"name": "r²SCAN+rVV10", "program": "dft"}, "notes": ["A learned potential took the relaxation's first steps, and DFT finished it. No distortion of lower symmetry was looked for, except any that an order of spins or orbitals brings, so the crystal may be unstable against one.", "The values with spin–orbit coupling rest on a further run, with no atom moved. All the others leave it out.", "The hull is built from a list of measured and predicted phases of these elements, in the same method. Most of those were relaxed by a learned potential and then loosely by DFT, which in a few left the potential's cell as it was.", "In our tests the cohesive energies of 22 transition metals missed by 0.4 eV per atom on average, and a compound carries its elements' errors in proportion.", "The states at the Fermi level are averaged over about 0.1 eV.", "A label such as Te1 counts that element's sites, in the structure's order.", "The formation energy is relative to bcc Li, hcp Sc (ferromagnetic in r²SCAN+rVV10, unlike the real metal; the moments lower that metal by about 40 meV per Sc atom) and trigonal Te.", "Our list of phases has no other structure of this formula, so none was compared."], "structure": {"cell": {"a": 4.118, "b": 5.862, "c": 12.528}, "sites": [["Li", "2a", 0, 0, 0], ["Sc", "4i", 0, 0, 0.3344], ["Te", "2d", 0.5, 0, 0.5], ["Te", "4j", 0.5, 0, 0.1668]], "relaxed_in": "r²SCAN+rVV10", "before_relaxation": {"source": "a calculated one from the Alexandria database", "space_group": "Immm", "cell": {"a": 4.137, "b": 5.899, "c": 12.567}, "sites": [["Li", "2a", 0, 0, 0], ["Sc", "4i", 0, 0, 0.3335], ["Te", "2d", 0.5, 0, 0.5], ["Te", "4j", 0.5, 0, 0.166]]}}, "values": {"formation_energy_eV_per_atom": -1.358, "energy_above_hull_meV_per_atom": 30, "cohesive_energy_eV_per_atom": 4.29, "band_gap_eV": 0.0, "states_at_fermi_level_per_eV_per_atom": 0.45, "unenhanced_sommerfeld_coefficient_mJ_per_K2_per_mol_of_atoms": 1.05, "density_g_per_cm3": 5.27, "volume_Å3_per_atom": 25.2, "magnetic_order": "none", "formation_energy_with_spin_orbit_eV_per_atom": -1.35, "band_gap_with_spin_orbit_eV": 0.0, "states_at_fermi_level_with_spin_orbit_per_eV_per_atom": 0.45, "dimensions_of_bonding": 3, "is_polar": false, "nearest_neighbours_Å": {"Sc–Te": 2.92, "Li–Te": 2.93}, "neighbours": {"Li": "6 Te at 2.93 Å [LiTe₆ octahedron]", "Sc": "6 Te (2 at 2.92, 2 at 2.93 and 2 at 2.94 Å) [ScTe₆ octahedron]", "Te1": "4 Sc at 2.92 Å and 2 Li at 2.93 Å", "Te2": "4 Sc (2 at 2.93 and 2 at 2.94 Å) and 2 Li at 2.93 Å"}, "lowest_mixture_of_other_formulas": [{"formula": "Sc5Te6", "space_group": "P-3m1", "share_of_atoms": 0.611, "formation_energy_eV_per_atom": -1.443, "structure_is_by_analogy": true}, {"formula": "LiScTe2", "space_group": "P-3m1", "share_of_atoms": 0.222, "formation_energy_eV_per_atom": -1.395, "structure_is_from": "OQMD"}, {"formula": "Li2Te", "space_group": "Fm-3m", "share_of_atoms": 0.167, "formation_energy_eV_per_atom": -1.178, "structure_is_from": "the Materials Project"}], "energy_above_that_mixture_meV_per_atom": 30}, "notes_on_the_results": {"notes": ["Through its 6 Te, Li shares edges with 2 Li and 10 Sc, and corners with 2 Li (Li–Te–Li 180°) and 4 Sc. Through its 6 Te, Sc shares edges with 5 Li and 7 Sc, and corners with 2 Li and 4 Sc (Sc–Te–Sc 179 to 180°).", "The relaxed crystal is itself among the listed phases, one from Alexandria.", "No lower state came from starting with parallel or opposed spins. The first, coarse run had moments, which died in the relaxation."], "on_the_method": {"known_error": "On compounds with a large volume per atom in our tests, it missed measured formation enthalpies by 0.06 eV per atom and volumes by 1.7% on average. Its competing phases and elements may have used any of our builds. Put on one zero, their energies agreed within 0.13 meV per atom in nine of ten, but about one magnetic run in fifty ended in another state."}}, "run_times": {"relaxation_and_ground_state": ["The learned potential PET-MAD, first guess at the structure, which DFT may not use (6 atoms): 11 s on 4 vCPUs (Intel Xeon).", "r²SCAN+rVV10 single point, 8 runs (6 atoms): from 8 s (192 k-points, light settings) to 19 s (192 k-points, spin-polarised, light settings) on 4 vCPUs (Intel Xeon), summing to 1.7 min.", "r²SCAN+rVV10 single point, 4 runs (12 atoms, spin-polarised, light settings): from 10 s (96 k-points) to 17 s (120 k-points) on 16 vCPUs (Intel Xeon), summing to 48 s.", "r²SCAN+rVV10 relaxation, 2 runs (6 atoms, 243 k-points, spin-polarised, 5 steps): 7 to 9 s each on 16 vCPUs.", "r²SCAN+rVV10 single point with band energies (6 atoms, 320 k-points, bands at 249 k-points): 9 s on 16 vCPUs (Intel Xeon).", "r²SCAN+rVV10 single point with density of states (6 atoms, 135 k-points, 1,080-point k-mesh for the density of states): 8 s on 16 vCPUs (Intel Xeon).", "r²SCAN+rVV10+SOC single point with density of states (6 atoms, 135 k-points, 1,080-point k-mesh for the density of states): 22 s on 16 vCPUs (Intel Xeon).", "Together these used 35 vCPU-minutes."]}}